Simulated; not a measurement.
{"formula": "La5InS8", "space_group": "I-4", "property": "infrared spectrum", "method": {"name": "r²SCAN, from the harmonic vibrations at Γ and the Born charges", "program": "dft", "known_error": "In our tests of r²SCAN on 200 measured infrared and Raman lines of 41 crystals, half of the frequencies were within 1.6% and nine in ten within 7%, soft ones worst, but no intensity was compared with a measurement."}, "notes": ["By symmetry, the optical modes are 9A, seen in Raman spectra alone; and 10B + 10E, seen in both Raman and infrared spectra.", "Only a few kinds of bond are examined in naming a mode's motion, so it may also stretch others.", "The lines are at their harmonic, transverse frequencies. Stability away from Γ wasn't calculated. Intensities are areas, averaged over directions and for a mole of the formula as it's written. A relative one has the largest as 100, and is null where symmetry forbids the line. Brackets give the direction of the field that is absorbed. Only the main shares of the kinetic energy are given."], "caution": "Some of these results are doubtful; see the notes after them.", "structure": {"cell": {"a": 8.864, "c": 8.732}, "sites": [["La", "2a", 0, 0, 0], ["La", "8g", 0.1342, 0.248, 0.6198], ["In", "2c", 0, 0.5, 0.25], ["S", "8g", 0.0745, 0.3166, 0.9371], ["S", "8g", 0.0768, 0.1645, 0.3015]], "relaxed_in": "r²SCAN", "starting_structure": "a calculated one from the Alexandria database"}, "values": {"infrared_active_lines": 20, "strongest_line_cm-1": 182, "its_intensity_km_per_mol": 2451, "total_intensity_km_per_mol": 8571, "highest_polar_longitudinal_frequency_cm-1": 296, "lines": [{"frequency_cm-1": 57, "symmetry": "B (∥ c)", "relative_intensity": 1, "raman_active": true, "kinetic_energy": "In 71%, La 25%"}, {"frequency_cm-1": 62, "symmetry": "E (⊥ c)", "relative_intensity": 9, "raman_active": true, "kinetic_energy": "In 56%, La 37%"}, {"frequency_cm-1": 69, "symmetry": "A", "relative_intensity": null, "raman_active": true, "kinetic_energy": "La 96%"}, {"frequency_cm-1": 81, "symmetry": "B (∥ c)", "relative_intensity": 0, "raman_active": true, "kinetic_energy": "La 95%"}, {"frequency_cm-1": 82, "symmetry": "E (⊥ c)", "relative_intensity": 3, "raman_active": true, "kinetic_energy": "La 64%, In 25%"}, {"frequency_cm-1": 93, "symmetry": "A", "relative_intensity": null, "raman_active": true, "kinetic_energy": "La 93%"}, {"frequency_cm-1": 95, "symmetry": "B (∥ c)", "relative_intensity": 0, "raman_active": true, "kinetic_energy": "La 76%"}, {"frequency_cm-1": 110, "symmetry": "E (⊥ c)", "relative_intensity": 45, "raman_active": true, "kinetic_energy": "S 60%, La 39%"}, {"frequency_cm-1": 122, "symmetry": "E (⊥ c)", "relative_intensity": 18, "raman_active": true, "kinetic_energy": "La 76%, S 18%"}, {"frequency_cm-1": 129, "symmetry": "B (∥ c)", "relative_intensity": 8, "raman_active": true, "kinetic_energy": "La 83%, S 16%"}, {"frequency_cm-1": 129, "symmetry": "A", "relative_intensity": null, "raman_active": true, "kinetic_energy": "La 91%"}, {"frequency_cm-1": 137, "symmetry": "E (⊥ c)", "relative_intensity": 16, "raman_active": true, "kinetic_energy": "La 52%, S 48%"}, {"frequency_cm-1": 153, "symmetry": "B (∥ c)", "relative_intensity": 2, "raman_active": true, "kinetic_energy": "S 79%, La 20%", "motion": "stretches La–S"}, {"frequency_cm-1": 169, "symmetry": "A", "relative_intensity": null, "raman_active": true, "kinetic_energy": "S 89%"}, {"frequency_cm-1": 169, "symmetry": "E (⊥ c)", "relative_intensity": 48, "raman_active": true, "kinetic_energy": "S 81%, La 18%", "motion": "stretches La–S"}, {"frequency_cm-1": 172, "symmetry": "A", "relative_intensity": null, "raman_active": true, "kinetic_energy": "S 98%", "motion": "stretches La–S"}, {"frequency_cm-1": 173, "symmetry": "E (⊥ c)", "relative_intensity": 88, "raman_active": true, "kinetic_energy": "S 70%, La 30%", "motion": "stretches La–S"}, {"frequency_cm-1": 182, "symmetry": "B (∥ c)", "relative_intensity": 100, "raman_active": true, "kinetic_energy": "S 68%, La 32%", "motion": "stretches La–S"}, {"frequency_cm-1": 196, "symmetry": "E (⊥ c)", "relative_intensity": 3, "raman_active": true, "kinetic_energy": "S 84%, La 16%", "motion": "stretches La–S"}, {"frequency_cm-1": 204, "symmetry": "B (∥ c)", "relative_intensity": 3, "raman_active": true, "kinetic_energy": "S 98%", "motion": "stretches La–S"}, {"frequency_cm-1": 205, "symmetry": "A", "relative_intensity": null, "raman_active": true, "kinetic_energy": "S 97%", "motion": "stretches La–S"}, {"frequency_cm-1": 224, "symmetry": "E (⊥ c)", "relative_intensity": 0, "raman_active": true, "kinetic_energy": "S 97%", "motion": "stretches La–S"}, {"frequency_cm-1": 224, "symmetry": "B (∥ c)", "relative_intensity": 4, "raman_active": true, "kinetic_energy": "S 98%", "motion": "stretches La–S"}, {"frequency_cm-1": 233, "symmetry": "B (∥ c)", "relative_intensity": 1, "raman_active": true, "kinetic_energy": "S 99%"}, {"frequency_cm-1": 240, "symmetry": "A", "relative_intensity": null, "raman_active": true, "kinetic_energy": "S 97%"}, {"frequency_cm-1": 247, "symmetry": "A", "relative_intensity": null, "raman_active": true, "kinetic_energy": "S 100%", "motion": "stretches La–S"}, {"frequency_cm-1": 271, "symmetry": "E (⊥ c)", "relative_intensity": 0, "raman_active": true, "kinetic_energy": "S 100%", "motion": "stretches La–S"}, {"frequency_cm-1": 275, "symmetry": "A", "relative_intensity": null, "raman_active": true, "kinetic_energy": "S 100%", "motion": "stretches La–S"}, {"frequency_cm-1": 278, "symmetry": "B (∥ c)", "relative_intensity": 0, "raman_active": true, "kinetic_energy": "S 100%", "motion": "stretches La–S"}]}, "ground_state": {"method": "r²SCAN", "program": "dft", "energy_above_hull_meV_per_atom": 38, "magnetic_order": "none"}, "notes_on_the_results": {"notes": ["The second strongest line, at 173 cm⁻¹, is 88% as strong as the strongest, so a small error could make them change places.", "The Born charges, as means over directions and each element's atoms, are 4.27 for La, 2.40 for In and −2.97 for S.", "The remaining notes are on the crystal's structure and ground state.", "At its size, the gap in r²SCAN is typically 20 to 40% too narrow, by our tests, and can be under half the real one."]}, "run_times": {"this_property": ["r²SCAN DFPT Γ-point phonons, permittivity and Born charges with their ground state (14 atoms, 4×4×4 k-mesh, further k-points of its own for the field's response): 50 s on 16 vCPUs (AMD EPYC)."]}}